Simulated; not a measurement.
{"formula": "W2Rh9Ga", "space_group": "P4/mmm", "property": "orbital make-up of the electronic states", "method": {"name": "r²SCAN, with Löwdin's projections of the states", "program": "our DFT code", "known_error": "In our tests on 61 crystals, our DFT code and VASP agreed within 0.05 eV on a centre and 1 point on a share nine times in ten, but another choice of orbitals often changes a share by 10 to 60% of itself, and typically moves a centre by 0.1 eV, or by 0.3 for an early metal's d and 0.7 for a metal's p."}, "notes": ["Our DFT code projects the states on free atoms' orbitals, made orthogonal by Löwdin's method, and our own script averages over energy, so counts and shares are approximate.", "A shell's centre is the mean energy of the middle 80% of its filled states, over all its element's atoms, and its marks are the means around their 10% and 90% points. Its count includes its share of the bonds, so a formally empty shell has one too.", "Energies are from the Fermi level, and states are counted down to −12 eV, or −17 for W 5d, Ga 4s and Ga 4p. A shell may have gaps between its marks, so its centre is a mean and needn't be a level. Weight in a distant band can pull a mark far out, and the centre too.", "Densities of states are of both spins, and are converged to about 5%, except beside narrow peaks and in dips. Those at the Fermi level are averaged over about 0.1 eV, so beside a steep edge they take in its tail.", "The rest of the states lies in shells that aren't named, such as most elements' outer s, or in no orbital, as between the atoms. Most metals' empty p shells aren't projected on, so their neighbours' counts and shares take in part of that weight.", "These states are calculated without spin–orbit coupling, which would split W 5d."], "values": {"filled_shells": {"W 5d": {"electrons_per_atom": 4.7, "centre_eV": -3.63, "lower_mark_eV": -5.8, "upper_mark_eV": -1.1}, "Rh 4d": {"electrons_per_atom": 8.2, "centre_eV": -3.1, "lower_mark_eV": -5.5, "upper_mark_eV": -0.9}, "Ga 4s": {"electrons_per_atom": 1.2, "centre_eV": -6.84, "lower_mark_eV": -8.8, "upper_mark_eV": -1.2}, "Ga 4p": {"electrons_per_atom": 2.1, "centre_eV": -3.87, "lower_mark_eV": -6.2, "upper_mark_eV": -1.2}}, "states_at_the_fermi_level_per_eV_per_atom": 0.54, "mean_states_per_eV_per_atom_in_ranges_from_the_fermi_level": {"−1.5 to 0 eV": 1.03, "−0.3 to 0 eV": 0.66, "0 to 0.3 eV": 0.49, "0 to 1.5 eV": 0.77}, "shares_at_the_fermi_level_percent": {"Rh 4d": 75, "W 5d": 10, "Ga 4p": 2, "Ga 4s": 1, "the rest": 11}, "states_at_the_fermi_level_per_eV_per_atom_of_its_element": {"W 5d": 0.34, "Rh 4d": 0.55, "Ga 4s": 0.064, "Ga 4p": 0.13}}, "structure": {"cell": {"a": 3.826, "c": 11.481}, "sites": [["W", "2g", 0, 0, 0.327], ["Rh", "1c", 0.5, 0.5, 0], ["Rh", "2e", 0, 0.5, 0.5], ["Rh", "2h", 0.5, 0.5, 0.3354], ["Rh", "4i", 0, 0.5, 0.1706], ["Ga", "1a", 0, 0, 0]], "relaxed_in": "r²SCAN", "starting_structure": "a calculated one from the Alexandria database"}, "ground_state": {"method": "r²SCAN", "program": "our DFT code", "energy_above_hull_meV_per_atom": 0, "magnetic_order": "none"}, "notes_on_the_results": {"notes": ["Within 1.5 eV of the Fermi level the density of states, per eV and atom and averaged over about 0.1 eV, is highest (1.42) at the lower end of that range. Within 1.5 eV of the Fermi level it is lowest (0.47) at +0.15 eV."]}, "run_times": {"this_property": ["Our DFT code, r²SCAN single point with density of states (12 atoms, 243 k-points, 1,734-point k-mesh for the density of states): 33 s on 16 vCPUs (Intel Xeon)."]}}